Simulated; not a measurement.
{"material": "amorphous Si₇₉Al₂₁ oxynitride with 34% N", "family": "silicate, aluminate and oxynitride glasses", "design": {"Al": 21, "Mg": 0, "Sr": 0, "La": 0, "Y": 0, "Sc": 0, "Ta": 0, "Ti": 0, "nitrogen": 34}, "nominal_atomic_percent": {"Si": 30.16, "Al": 8.02, "O": 40.81, "N": 21.02}, "method": "A learned potential (a NEP fitted to r²SCAN) cooled 16 melts of about 400 atoms from 4092 K at 7 K/ps in LAMMPS. Anions were kept from pairing in the melts, and any percentage of N in the name is of the anions. The densities and neighbours are the potential's, at 300 K, over the 16 that stayed amorphous. The mean coordination counts the anions around a cation, which lie within 2.4 Å of Al and 2.1 Å of Si, or 0.1 Å more for nitrogen. The neighbours are counted in the same way. The rest are means over small cells, which the potential quenched faster. r²SCAN in the DFT code relaxed the atoms without spin, in a cell whose volume the potential had set, and HSE06 was run on the result. A gap lies between a cell's highest filled and lowest empty levels at Γ, so tail and defect states count. The formation energy is from the elements' crystals and O₂ and N₂ molecules, with no correction. The quench is many orders of magnitude faster than any real melt's, and the glass has no hydrogen or pores, so a deposited film may be denser or lighter. This composition may crystallise, unmix or lose nitrogen when it is really melted.", "check_against_measurements": {"summary": "This method's density was compared with 56 measurements on bulk silicate, aluminate and oxynitride glasses, of which 23 were new after the potential's last refit. It was 4% low on average and 11% low at worst, in the only glass with Ta, and a change between two glasses was off by 3.7% (root mean square). Only one glass had Ti, and every one with nitrogen also had Mg, Sr, Sc, Y or La. The number density is the same quantity over the known mean mass, so it has the same errors. No deposited film was compared, and nor was any gap, formation energy or coordination number.", "properties": {"density": {"bar": "met", "least_change_taken_as_resolved": "8%"}, "number density": {"bar": "met", "least_change_taken_as_resolved": "8%"}}}, "density_g_per_cm3": {"mean": 2.631, "standard_error": 0.009}, "atoms_per_nm3": {"mean": 78.796, "standard_error": 0.26}, "mean_coordination": {"mean": 4.033, "standard_error": 0.005}, "formation_energy_ev_per_atom": {"mean": -2.21, "standard_error": 0.009}, "r2scan_gap_ev": {"mean": 3.795, "standard_error": 0.105}, "hse06_gap_ev": {"mean": 4.742, "standard_error": 0.107}, "each_glass_density_g_per_cm3": [2.595, 2.627, 2.623, 2.611, 2.601, 2.626, 2.671, 2.668, 2.636, 2.555, 2.697, 2.663, 2.642, 2.61, 2.651, 2.616], "neighbours": {"Al": {"O": {"number": 2.795, "distance_angstrom": 1.828}, "N": {"number": 1.359, "distance_angstrom": 1.883}}, "Si": {"O": {"number": 2.235, "distance_angstrom": 1.642}, "N": {"number": 1.766, "distance_angstrom": 1.735}}}, "small_cells": {"asked": 6, "relaxed": 6, "with_hse06": 6, "whose_relaxation_ended_early": 0, "with_crystalline_order": 0}, "run_times": ["a learned potential's quench at 7 K/ps in LAMMPS, 4 melts to a run, 4 runs (398 to 401 atoms): 4,924 to 5,042 s each on 4 vCPUs (AMD EPYC).", "a learned potential's quench of 6 small cells in LAMMPS (81 atoms): 218 s on 4 vCPUs (AMD EPYC).", "r²SCAN relaxation, 6 runs (76 to 81 atoms): 21 to 52 s each on 16 vCPUs (AMD EPYC, Intel Xeon).", "r²SCAN single point, 6 runs (76 to 81 atoms): 7 to 10 s each on 16 vCPUs (AMD EPYC, Intel Xeon).", "HSE06 single point, 6 runs (76 to 81 atoms): 13 to 21 s each on 16 vCPUs (AMD EPYC)."]}